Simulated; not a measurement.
{"formula": "SrP2O6", "space_group": "P2_1/c", "property": "Seebeck coefficient against doping and temperature", "of": {"carriers": "electrons"}, "method": {"name": "Boltzmann equation at a constant relaxation time, on r²SCAN's bands with spin–orbit coupling", "program": "The DFT code and BoltzTraP2 26.3.1", "known_error": "In our only tests with gaps over 1 eV in r²SCAN, on three oxides and TiCoSb, whose gaps reach 2.2 eV, it fell short of all 14 measured coefficients, typically by a third. Our checks add no k-points between the lines that a note describes, so a value can occasionally be off by several times what they show, above all where many bands cross near an edge, as in a supercell."}, "notes": ["Each mass is that of one parabolic band with as many electrons and the same conductivity or Seebeck coefficient.", "The values without an axis are for grains of all orientations side by side. In so low a symmetry the axes are the conductivity's principal ones, which are found anew at each doping and temperature.", "While one sign of carrier conducts, the coefficient depends on how the relaxation time changes with energy, and not on its length. The second set of values has scattering in proportion to the density of states, which in doped crystals missed measurements by more, nearly always falling short, and sometimes had the wrong sign.", "The highest power factor is sought among the dopings of 10¹⁷ to 10²¹ per cm³ that give the coefficient the carriers' own sign, and leave the Fermi level within 0.5 eV of the gap.", "Doping only moves the Fermi level in the static crystal's bands, which is crude at 10²¹ per cm³. Phonon drag and polarons are left out, and whether the crystal can be so doped or so heated isn't calculated.", "The remaining notes are on the crystal's structure and ground state.", "The gap in r²SCAN is typically 20 to 30% too narrow, by our tests."], "caution": "The crystal's structure or ground state is in some doubt; see the notes after the results.", "structure": {"cell": {"a": 4.505, "b": 10.923, "c": 10.41, "beta": 91.67}, "sites": [["Sr", "4e", 0.0294, 0.1926, 0.0138], ["P", "4e", 0.0698, 0.5125, 0.7834], ["P", "4e", 0.4358, 0.6519, 0.2071], ["O", "4e", 0.0175, 0.121, 0.6431], ["O", "4e", 0.0411, 0.5141, 0.6398], ["O", "4e", 0.1012, 0.6109, 0.1693], ["O", "4e", 0.395, 0.0279, 0.3306], ["O", "4e", 0.4695, 0.6732, 0.348], ["O", "4e", 0.4985, 0.2485, 0.8858]], "relaxed_in": "r²SCAN", "starting_structure": "a calculated one from the Materials Project"}, "values": {"net_doping_per_cm3": [1e+18, 1e+19, 1e+20, 1e+21], "seebeck_coefficient_microvolt_per_K": {"300 K": [-407, -216, -70, null], "600 K": [-498, -302, -128, null], "900 K": [-552, -356, -172, null]}, "seebeck_coefficient_with_scattering_by_density_of_states_microvolt_per_K": {"300 K": [-363, -176, -44, null], "600 K": [-451, -256, -91, null], "900 K": [-503, -307, -130, null]}, "seebeck_coefficient_by_axis_microvolt_per_K": {"best conducting": {"300 K": [null, null, -71, null], "600 K": [-498, -302, -127, null], "900 K": [-552, -354, -170, null]}, "second": {"300 K": [-408, -216, -71, null], "600 K": [-498, -302, -128, null], "900 K": [-552, -355, -170, null]}, "third": {"300 K": [-407, -216, -68, null], "600 K": [-497, -302, -130, null], "900 K": [-554, -358, -176, null]}}, "conductivity_over_relaxation_time_1e18_per_ohm_m_s": {"300 K": [0.054, 0.54, 5.2, null], "600 K": [0.053, 0.53, 5.1, null], "900 K": [0.052, 0.52, 5.1, null]}, "conductivity_over_relaxation_time_by_axis_1e18_per_ohm_m_s": {"best conducting": {"300 K": [null, null, 5.5, null], "600 K": [0.055, 0.55, 5.4, null], "900 K": [0.054, 0.54, 5.3, null]}, "second": {"300 K": [0.055, 0.55, 5.3, null], "600 K": [0.054, 0.54, 5.3, null], "900 K": [0.053, 0.53, 5.2, null]}, "third": {"300 K": [0.051, 0.51, 4.8, null], "600 K": [0.049, 0.49, 4.7, null], "900 K": [0.048, 0.48, 4.8, null]}}, "fermi_level_above_the_conduction_band_bottom_eV": {"300 K": [-0.06, 0.01, 0.15, null], "600 K": [-0.17, -0.04, 0.13, null], "900 K": [-0.3, -0.12, 0.11, null]}, "conductivity_mass_in_electron_masses": {"300 K": [0.52, 0.52, 0.54, null], "600 K": [0.53, 0.53, 0.55, null], "900 K": [0.54, 0.55, 0.56, null]}, "seebeck_mass_in_electron_masses": {"300 K": [0.51, 0.51, 0.52, null], "600 K": [0.52, 0.52, 0.53, null], "900 K": [0.53, 0.53, 0.54, null]}, "highest_power_factor_over_relaxation_time_1e10_W_per_m_K2_s": {"300 K": 3.0, "600 K": 8.4, "900 K": 16}, "doping_at_that_power_factor_per_cm3": {"300 K": 3e+19, "600 K": 1e+20, "900 K": 2e+20}, "seebeck_coefficient_at_that_power_factor_microvolt_per_K": {"300 K": -135, "600 K": -126, "900 K": -128}, "gap_of_these_bands_eV": 6.32}, "ground_state": {"method": "r²SCAN", "program": "dft", "energy_above_hull_meV_per_atom": 7, "magnetic_order": "none"}, "notes_on_the_results": {"notes": ["The bands have a gap of 6.32 eV, against a gap of 6.32 eV without spin–orbit coupling.", "Within 0.3 eV of their bottom, the conduction bands have minima at Γ (one valley).", "The sums count the calculated bands' states within 1.2 eV of the band edges, with BoltzTraP2's limit on the Fermi function's argument (fd._FD_XMAX) set to 60. For the second set, our script finds the mean squared velocity at each energy in bins of 0.005 meV, on up to eight randomly shifted k-meshes.", "BoltzTraP2 interpolated the bands from 312 k-points that symmetry leaves distinct, and misses further points near the edges by about 1 meV. The crystal's lattice planes lie up to 10.9 Å apart, so each k-point near a band edge was put on a line of 12 across the zone, at right angles to those planes. As a check, the sums were repeated with lines of half as many, and with a Fourier series that is smoother from one line to the next, each time with other random shifts. That changes the given tables of Seebeck coefficients and conductivities by 5% or less, with a coefficient's size taken as at least 86 μV/K and at most 500. Any that it changes by over 5%, or doesn't give, is null, as is an axis's coefficient wherever its conductivity is. So is any mass or power factor that rests on one, or itself changes by over 10%, or whose best doping isn't settled.", "A Seebeck coefficient is also null where the Fermi level would lie over 0.5 eV beyond the gap, which wasn't calculated.", "The remaining notes are on the crystal's structure and ground state.", "The crystal lies 7 meV per atom above another structure of this formula, a measured one (COD 8104077) in space group P2_1/c too but with its atoms arranged differently."]}, "run_times": {"this_property": ["r²SCAN+SOC single point with band energies, 3 runs (36 atoms, 20 k-points): from 42 s (bands at 30 k-points) to 1.8 min (bands at 47 k-points) on 16 vCPUs, summing to 3.8 min.", "r²SCAN+SOC single point with band energies, 2 runs (36 atoms, 20 k-points, bands at 98 k-points): 1.8 to 3.6 min each on 16 vCPUs (Intel Xeon).", "BoltzTraP2, band interpolation and Boltzmann transport, 3 runs (36 atoms, 23 bands): from 22 s (223 irreducible k-points) to 32 s (312 irreducible k-points) on 4 vCPUs (AMD EPYC), summing to 77 s.", "BoltzTraP2, band interpolation and search for valleys (36 atoms, 23 bands, 122 irreducible k-points): 2 s on 4 vCPUs (Intel Xeon).", "Together these used 2.5 vCPU-hours."]}}